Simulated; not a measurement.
{"property": "capture of carriers at a defect's level", "host": "4H-SiC", "formula": "SiC", "space_group": "P6_3mc", "defect": "B on a site of C next to an interstitial C", "symbol": "B_C–C_i", "level": "(0/-1)", "lies_on": "the quasi-cubic site of C", "series": ["Capture at the levels of B_C–C_i in 4H-SiC", "Capture at the (0/-1) level of B_C in 4H-SiC, alone and with a neighbouring defect", "Capture at the (0/-1) level of C_i in 4H-SiC, alone and with a neighbouring defect"], "method": "Every value is calculated by DFT, and not measured, in our plane-wave PAW DFT code. Each is under its method's name: the screened hybrid HSE06; DD-r²SCAN, which is r²SCAN with a share of 1/ε∞ = 0.151 of unscreened exact exchange; the middle-range hybrid HISS; or plain r²SCAN, whose gap is too narrow. The cell has 160 sites, on r²SCAN's lattice, with a shifted 2×2×2 k-mesh and smooth cutoffs centred on 390 eV (HSE06, DD-r²SCAN, HISS and r²SCAN). Each charge's start came from a search of many sites, shapes and spins in r²SCAN and HSE06, on an earlier build. HSE06 relaxed those starts. To find two states that a downhill path joins, one charge's structure is then given the other charge and relaxed. Each method relaxed both states at those spins, and followed each along the line through the minima, with closed shells kept unpolarised. Lower electronic states were searched for at both minima's structures, and not at the other points. The points take a looser SCF tolerance than the default, which moved a test's energy by under 0.2 meV. Where the carrier leaves its orbital on the defect, the difference of the two curves is extended as a straight line. Levels have Kumagai and Oba's correction (Phys. Rev. B 89, 195205), and count from that method's own band edges. The ions beyond the cell are added, as a second vibration that a point charge displaces, to the relaxation energies, Huang–Rhys factors, light, barriers and cross-sections. Cross-sections follow Alkauskas, Yan and Van de Walle (Phys. Rev. B 90, 075202), on each method's anharmonic curves. All take HSE06's electron–phonon coupling with the bands within 26 meV of the edge, uncorrected for the cell's charge, and a point charge's Sommerfeld factor at HSE06's harmonic mean mass. That analysis is by our own code. There is no spin–orbit coupling, dispersion term, vibrational entropy or narrowing of the gap by vibrations.", "lab_check": {"result": "This kind missed most of the marks that were set before it was compared with measurements. Only its levels passed. The figures are HSE06's, mostly for Si, Ge and GaN, and no gate oxide or silicon nitride was checked.", "levels": "Passed in HSE06 and DD-r²SCAN, and missed in the other two. 55 of 57 were found, and missed by 0.13 eV on average (10% of the gap), and by up to 0.67. DD-r²SCAN's missed by 0.13, HISS's by 0.18 and r²SCAN's by 0.28. Differences within a host missed by 0.14 eV, which is 90% of their mean size, though those over 0.2 eV had the right sign in 93% of pairs. The only three in oxides (Ga₂O₃ and ZnO) were all about 0.4 eV too shallow (34 to 71% of their depth). HSE06's gaps of GaN and AlN are 8% too narrow, and the other hybrids' 5 to 16% too wide. Oxides' gaps may be further off.", "relaxation_energies": "Missed. 20 were too large by 0.17 eV on average (53% of the measured mean), as an offset and not a factor, and the other hybrids' were larger still. In GaN about 0.07 eV of that comes from how the measured ones are defined. Changes within a host were good to 28%, and those over 0.1 eV had the right sign in 96% of pairs. Ten phonon energies were 37% too low, largely as they leave out the ions beyond the cell.", "light": "Missed. All 16 energies were too low, by 0.45 eV on average (17%; DD-r²SCAN's missed by 12% and HISS's by 11%) and by up to 1.3 in ZnO, though changes over 0.2 eV within a host all had the right sign. Ten widths in GaN were within 11% on average, but their order was unreliable.", "cross_sections": "Missed badly. 30 of 44 got a value. The 16 that release under three times their relaxation energy were off by a median factor of 10, and by up to 10⁵. The other 14 were off by a median factor of about 6,000, and by up to 10¹⁰ or more, nearly all too low, as were all 7 at attractive centres.", "barriers": "Missed. The cross-sections' own had a value for only 11, which missed by 0.02 eV on average, or as much as their size. Of the 16 classical barriers on the curves, 8 were under 0.1 eV, and the rest were 0.12 to 2.3 eV. So a high barrier or a small cross-section here doesn't show that the real capture is slow."}, "known_error": "A random sample, of 69 levels of 25 defects, was repeated in HSE06 in a cell about twice as large, at one k-point. In gaps over 2 eV the levels moved by 0.3% of the gap on average, the relaxation energies by 1.5% of their mean and the barriers by 5% of theirs. In narrower gaps those were 1.3%, 7% and 27%, the last mostly in a few cases. Cross-sections typically moved under twofold, but at worst by over 10⁵ (in Ge). By the later, fuller set of those repeats, about one in nine distances between the minima, and one in seven Huang–Rhys factors, moved by 10% or more. Searching 26 crossings in all coordinates changed their barriers by about 20% of their mean, and lowered 5 by over 0.1 eV. In a small cell, VASP's HSE06 repeated 172 sums of the two relaxation energies to 0.3% of their mean in the wider gaps, and to 0.5% in the narrower. In one more it ended in another electronic state, and was 55% higher. A barrier that rests on an extended curve is rough. Searching 61 defects again, with three times the random moves, found a lower state at 7 of their 183 stable charges (4%).", "definitions": "Q is the mass-weighted distance along the straight line from the higher charge's minimum (x = 0) to the lower's (x = 1). A charge's relaxation energy is its energy at the other's structure above its own minimum. Its phonon energy is from the cell's curvature along Q about that minimum, and its Huang–Rhys factor counts the phonons in its relaxation. A barrier on the curves is the least classical energy at which the two states meet, with the carrier at its band's edge. Tunnelling or a crossing off the line can make a real activation energy far lower, and a repulsive centre's field adds to it. Marcus's is (released − λ)²/4λ, for the mean relaxation energy λ, where the two are within twofold. A capture is inverted if it releases more than the final charge's relaxation energy. Light's energies are vertical ones, between the level and that band's edge. They're given where they lie in the gap and both charges keep the carrier on the defect, and don't show that it glows. A width is at half height, for a Gaussian. It takes one vibration along the line for all those in the cell, and so is narrower than they would give wherever soft and stiff ones both take part. A cross-section is for direct capture by many phonons alone, into one final structure, and is the coefficient over √(3kT/m), with the density-of-states mass. It leaves out capture through excited or hydrogen-like states, other vibrations, Auger capture and light, so a real one can be far larger. The carrier is taken to be in its band, though many oxides trap holes by themselves. A host's atom between the sites, with an empty site beside it, has sometimes just swung aside by about 1 Å, with its bonds whole. A small v is a vacancy.", "notes_with_values_in_HSE06_unless_they_name_another_method": ["Some of these results are doubtful; see the notes after them."], "band_gap_eV": {"HSE06": 3.14, "DD-r²SCAN": 3.5, "HISS": 3.68, "r²SCAN": 2.61}, "level_above_valence_band_eV": {"HSE06": 2.26, "DD-r²SCAN": 2.47, "HISS": 2.65, "r²SCAN": 1.91}, "distance_between_the_minima_u½Å": {"HSE06": 2.03, "DD-r²SCAN": 2.09, "HISS": 2.22, "r²SCAN": 2.01}, "longest_move_of_an_atom_Å": {"HSE06": 0.34, "DD-r²SCAN": 0.35, "HISS": 0.37, "r²SCAN": 0.34}, "part_of_each_relaxation_energy_from_ions_beyond_the_cell_eV": 0.09, "states": [{"charge": 0, "net_spin_μB": 1, "structure_in_HSE06": "One B lies 0.59 Å from a 4-fold site of C, with 1 C at 1.39 Å and 2 Si at 1.87 to 1.90 Å. Of the host's other atoms, these have drawn apart: Si–C from 1.89 to 2.88 Å and C–Si from 1.89 to 2.56 Å.", "relaxation_energy_eV": {"HSE06": 0.71, "DD-r²SCAN": 0.75, "HISS": 0.87, "r²SCAN": 0.66}, "phonon_energy_meV": {"HSE06": 35, "DD-r²SCAN": 35, "HISS": 38, "r²SCAN": 34}, "Huang_Rhys_factor": {"HSE06": 18.0, "DD-r²SCAN": 19.0, "HISS": 21.0, "r²SCAN": 17.0}}, {"charge": -1, "net_spin_μB": 0, "structure_in_HSE06": "One C lies between the sites, with 1 B at 1.45 Å and 3 Si at 1.78 to 1.93 Å. One B lies 0.44 Å from a 4-fold site of C, with 1 C at 1.45 Å and 2 Si at 1.88 to 1.89 Å. Those two atoms are 1.45 Å apart.", "relaxation_energy_eV": {"HSE06": 0.93, "DD-r²SCAN": 1.0, "HISS": 1.12, "r²SCAN": 0.85}, "phonon_energy_meV": {"HSE06": 65, "DD-r²SCAN": 66, "HISS": 69, "r²SCAN": 64}, "Huang_Rhys_factor": {"HSE06": 14.0, "DD-r²SCAN": 14.0, "HISS": 16.0, "r²SCAN": 13.0}}], "electron_capture": {"reaction": "B_C–C_i(0) + e⁻ → B_C–C_i(-1)", "centre": "neutral", "energy_released_eV": {"HSE06": 0.88, "DD-r²SCAN": 1.04, "HISS": 1.03, "r²SCAN": 0.69}, "barrier_on_the_curves_eV": {"HSE06": 0.0, "DD-r²SCAN": 0.0, "HISS": 0.0, "r²SCAN": 0.01}, "Marcus's_barrier_eV": {"HSE06": 0.0, "DD-r²SCAN": 0.01, "HISS": 0.0, "r²SCAN": 0.0}, "absorbed_light_that_frees_the_carrier_eV": {"HSE06": 1.58, "DD-r²SCAN": 1.79, "HISS": 1.9, "r²SCAN": 1.35}, "direct_multiphonon_cross_section_at_300_K_cm²": {"HSE06": 1.2e-14, "DD-r²SCAN": 1.3e-14, "HISS": 1.2e-14, "r²SCAN": 8.1e-15}, "its_range_among_the_hybrids_in_decades": 0.0, "in_HSE06": {"coupling_eV_per_u½Å": 0.042, "coupling_taken_at": "B_C–C_i(-1)", "Sommerfeld_factor_at_300_K": 1.0, "coefficient_at_300_K_cm³_per_s": 2.3e-07, "cross_section_cm²": {"150 K": 1.9e-14, "450 K": 8.3e-15}, "its_activation_energy_near_300_K_eV": -0.02}}, "hole_capture": {"reaction": "B_C–C_i(-1) + h⁺ → B_C–C_i(0)", "centre": "attractive", "energy_released_eV": {"HSE06": 2.26, "DD-r²SCAN": 2.47, "HISS": 2.65, "r²SCAN": 1.91}, "barrier_on_the_curves_eV": {"HSE06": "not found, as too few points count", "DD-r²SCAN": "not found, as too few points count", "HISS": "not found, as too few points count"}, "Marcus's_barrier_eV": {"HSE06": 0.64, "DD-r²SCAN": 0.73, "HISS": 0.69, "r²SCAN": 0.45}, "emitted_light_eV": {"HSE06": 1.56, "DD-r²SCAN": 1.71, "HISS": 1.78, "r²SCAN": 1.26}, "its_width_at_0_K_eV": {"HSE06": 0.39, "DD-r²SCAN": 0.4, "HISS": 0.41, "r²SCAN": 0.38}, "absorbed_light_that_frees_the_carrier_eV": {"DD-r²SCAN": 3.46}, "doubts_on_the_cross_section": "An attractive centre often captures much faster through its hydrogen-like states.", "direct_multiphonon_cross_section_at_300_K_cm²": {"r²SCAN": 9.3e-20}, "in_HSE06": {"coupling_eV_per_u½Å": 0.048, "coupling_taken_at": "B_C–C_i(0)", "Sommerfeld_factor_at_300_K": 13.0}}, "agreement_between_methods": {"the_level_lies": {"in the gap's upper half": "HSE06, DD-r²SCAN, HISS and r²SCAN"}, "the_electron's_capture_is": {"not inverted": "HSE06, HISS and r²SCAN", "inverted": "DD-r²SCAN"}, "the_hole's_capture_is": {"inverted": "HSE06, DD-r²SCAN, HISS and r²SCAN"}, "range_of_λ_among_the_hybrids_as_percent_of_its_mean": 20}, "atoms_in_HSE06": {"orbital_that_takes_the_carrier": "By Löwdin's projections at x = 0.5 and one k-point, which can make like atoms differ, it has 38% on C1 (mostly p), 8% on B1 (mostly p), 7% on Si2 (mostly p) and 6% on Si1 (mostly p), and 5% on the half of the atoms that is furthest from the defect.", "bonds_and_near_distances_that_change_most_Å_from_0_to_-1": ["Si5–C1 2.489 → 1.927", "Si5–C3 1.939 → 2.126", "Si3–B1 2.521 → 2.402", "Si4–B1 2.547 → 2.434", "C1–B1 1.393 → 1.448", "C2–Si6 1.843 → 1.810"], "columns": "atom | place at x = 0, in Å from the defect's middle | move to x = 1, in Å | moments at x = 0 and 1, in μB | Bader charges likewise", "nearest_atoms": ["B1 | 0.00 0.00 0.00 | 0.00 0.09 0.14 | 0.09 0.00 | -0.42 -0.60", "C1 | 0.02 0.97 1.00 | 0.00 -0.06 0.33 | 0.35 0.00 | -2.46 -2.86", "Si1 | 0.01 0.41 -1.82 | 0.00 0.04 0.12 | 0.06 0.00 | 2.79 2.77", "Si2 | 0.00 -1.59 1.03 | 0.00 -0.01 -0.03 | 0.08 0.00 | 2.76 2.75", "Si3 | -1.66 1.51 1.15 | 0.02 0.01 0.00 | 0.04 0.00 | 2.90 2.87", "Si4 | 1.69 1.52 1.15 | -0.01 0.01 0.00 | 0.04 0.00 | 2.90 2.87", "Si5 | 0.01 0.49 3.44 | 0.00 0.02 -0.23 | 0.04 0.00 | 2.81 2.82", "C2 | 1.64 1.40 3.01 | 0.07 0.03 0.01 | 0.02 0.00 | -2.85 -2.83", "Si6 | 3.12 0.46 3.57 | 0.02 0.00 0.00 | 0.01 0.00 | 2.88 2.89", "C3 | 0.01 0.46 5.38 | 0.00 0.00 -0.04 | 0.00 0.00 | -2.83 -2.77"]}, "curves_in_HSE06": {"columns": "x | Q in u½Å | the cell's energy in eV above its own minimum, of B_C–C_i(0) | of B_C–C_i(-1). Brackets mark a point that the curve leaves out, as one charge's electrons are changing their state there or before it, and a dash one that wasn't obtained.", "points": ["-1.70 | -3.47 | 2.635 | (4.128)", "-1.32 | -2.68 | 1.434 | (2.913)", "-0.92 | -1.87 | 0.638 | (2.053)", "-0.49 | -1.00 | 0.165 | 1.410", "0.00 | 0.00 | 0.000 | 0.843", "0.25 | 0.51 | 0.036 | 0.574", "0.50 | 1.02 | 0.143 | 0.315", "0.75 | 1.53 | 0.326 | 0.099", "1.00 | 2.03 | 0.617 | 0.000", "1.32 | 2.68 | 1.301 | 0.276", "1.45 | 2.95 | 1.794 | 0.636", "1.62 | 3.30 | 2.759 | 1.457", "1.77 | 3.61 | (4.082) | 2.670"]}, "host_crystal": {"primitive_cell_Å": ["3.0779 0.0000 0.0000", "-1.5390 2.6655 0.0000", "0.0000 0.0000 10.0772"], "supercell_matrix": [[0, 4, 0], [2, -1, -1], [-5, -2, 0]], "nearest_image_Å": 12.3, "means_over_directions_in_r²SCAN": {"optical_permittivity": 6.64, "static_permittivity": 10.0, "mean_longitudinal_optical_phonon_meV": 121}, "masses_of_one_band_and_valley_in_HSE06": {"electron": {"density_of_states": 0.35, "harmonic_mean": 0.34}, "hole": {"density_of_states": 1.6, "harmonic_mean": 0.68}}}, "notes_on_the_results": {"notes_with_values_in_HSE06_unless_they_name_another_method": ["B_C–C_i(0) is never the lowest charge if another defect of the same atoms counts at +1 (a negative U), by at least 0.37 eV: +1 and -1 are equal at 2.63 eV from the valence band's edge, though their lowest states and its own aren't all on one kind of site."]}, "run_times": ["HSE06 relaxation and search for lower electronic states in our DFT code, 3 runs (161 atoms): 25 to 36 s each on one H100.", "HSE06 in our DFT code: both charges' relaxations, the points of both curves, and the searches for lower electronic states (161 atoms): 183 s on one H100.", "HSE06 relaxation of the perfect supercell, and band edges in the primitive cell, in our DFT code (160 atoms): 12 s on one H200.", "HSE06 electron–phonon couplings with the band edges in our DFT code (161 atoms): 107 s on one H100.", "DD-r²SCAN in our DFT code: both charges' relaxations, the points of both curves, and the searches for lower electronic states (161 atoms): 197 s on one H100.", "DD-r²SCAN relaxation of the perfect supercell, and band edges in the primitive cell, in our DFT code (160 atoms): 15 s on one H100.", "HISS in our DFT code: both charges' relaxations, the points of both curves, and the searches for lower electronic states (161 atoms): 202 s on one H100.", "HISS relaxation of the perfect supercell, and band edges in the primitive cell, in our DFT code (160 atoms): 33 s on one H200.", "r²SCAN in our DFT code: both charges' relaxations, the points of both curves, and the searches for lower electronic states (161 atoms): 1,648 s on 32 vCPUs (Intel Xeon Platinum 8124M).", "r²SCAN relaxation of the perfect supercell, and band edges in the primitive cell, in our DFT code (160 atoms): 17 s on 32 vCPUs (AMD EPYC)."]}